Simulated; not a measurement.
{"formula": "MgPd8As2", "space_group": "Cm", "property": "electric field gradients and quadrupole couplings", "method": {"name": "r²SCAN", "program": "dft", "known_error": "In our tests on 74 crystals, 83 quadrupole couplings of various elements lay typically 10% from the measured ones, and within 25% four times in five, though small ones can be far off."}, "notes": ["The gradients are for atoms at rest. Vzz is the tensor's principal value of largest size. A coupling is the size of eQVzz/h, for the isotope's tabulated quadrupole moment Q (Stone, IAEA, INDC(NDS)-0833, 2021). A site's number counts its element's sites in the structure's order."], "caution": "Some of these results are doubtful; see the notes after them.", "structure": {"cell": {"a": 6.787, "b": 12.766, "c": 4.887, "beta": 126.07}, "sites": [["Mg", "2a", 0, 0, 0], ["Pd", "2a", 0.3884, 0, 0.6908], ["Pd", "2a", 0.5898, 0, 0.3703], ["Pd", "4b", 0.2538, 0.3105, 0.7759], ["Pd", "4b", 0.27, 0.1732, 0.2484], ["Pd", "4b", 0.4842, 0.3809, 0.4821], ["As", "4b", 0.0373, 0.3407, 0.0454]], "relaxed_in": "r²SCAN", "starting_structure": "a calculated one from the Alexandria database"}, "values": {"sites": {"Mg": {"Vzz_1e21_V_per_m2": 1.87, "asymmetry": 0.06, "isotope": "25Mg", "quadrupole_coupling_size_MHz": 9.0, "highest_NQR_line_MHz": 2.7}, "Pd1": {"Vzz_1e21_V_per_m2": null}, "Pd2": {"Vzz_1e21_V_per_m2": null}, "Pd3": {"Vzz_1e21_V_per_m2": null}, "Pd4": {"Vzz_1e21_V_per_m2": null}, "Pd5": {"Vzz_1e21_V_per_m2": null}, "As": {"Vzz_1e21_V_per_m2": -5.67, "asymmetry": 0.64, "Vzz_axis": "at 27° to its shortest bond (to Pd)", "isotope": "75As", "quadrupole_coupling_size_MHz": 42.7, "highest_NQR_line_MHz": 22.8}}}, "ground_state": {"method": "r²SCAN", "program": "dft", "energy_above_hull_meV_per_atom": 58, "magnetic_order": "none"}, "notes_on_the_results": {"notes": ["In 10²¹ V/m², Vzz comes out as −3.63 (asymmetry 0.40) at Pd1, −3.75 (asymmetry 0.73) at Pd2, +4.48 (asymmetry 0.33) at Pd3, +3.48 (asymmetry 0.55) at Pd4 and +4.98 (asymmetry 0.24) at Pd5. That isn't given as a value, since it's what is left of large parts that cancel, on which our codes have disagreed.", "By Löwdin's projections, As's p orbital along the axis of Vzz holds 1.18 electrons, and the two across it 1.14 each on average. These counts move charge from anions to cations, so they compare only between sites with like neighbours, and to about 0.03 electron. In our tests an imbalance of under 0.2 electron followed the gradient poorly.", "At Mg, a coarser mesh of k-points may change the gradient by up to a quarter, or by 0.04 × 10²¹ V/m² where it is small."]}, "run_times": {"this_property": ["r²SCAN single point with electric field gradients, 2 runs (11 atoms): 33 s (1,080 k-points) and 37 s (480 k-points) on 16 vCPUs.", "r²SCAN single point (11 atoms, 480 k-points): 55 s on 16 vCPUs (Intel Xeon).", "Together these used 33 vCPU-minutes."]}}